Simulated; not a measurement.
{"formula": "CaCeCuSe3", "space_group": "Cmcm", "property": "relaxed structure and formation energy", "method": {"name": "r²SCAN+rVV10", "program": "dft", "known_error": "On compounds with a large volume per atom in our tests, it missed measured formation enthalpies by 0.06 eV per atom and volumes by 1.7% on average. Its competing phases and elements may have used any of our builds. Put on one zero, their energies agreed within 0.13 meV per atom in nine of ten, but about one magnetic run in fifty ended in another state."}, "notes": ["A learned potential took the relaxation's first steps, and DFT finished it. No distortion of lower symmetry was looked for, except any that an order of spins or orbitals brings, so the crystal may be unstable against one.", "The hull is built from a list of measured and predicted phases of these elements, in the same method. Most of those were relaxed by a learned potential and then loosely by DFT, which in a few left the potential's cell as it was.", "In our tests the cohesive energies of 22 transition metals missed by 0.4 eV per atom on average, and a compound carries its elements' errors in proportion.", "A label such as Se1 counts that element's sites, in the structure's order.", "The formation energy is relative to fcc Ca, fcc Ce, fcc Cu and trigonal Se.", "Our list of phases has no other structure of this formula, so none was compared.", "r²SCAN leaves the 4f electron of trivalent Ce at the Fermi level, which can make an insulator a metal. A partly filled 4f shell has several states in r²SCAN, and a calculation can end in one that is up to 0.1 eV per atom above the lowest.", "Its gap is called direct or indirect in the zone of the magnetic cell, which is twice as large as the crystal's primitive cell and folds its bands.", "Beside the open 4f shell of trivalent Ce, Eu or Yb, the gap in r²SCAN+rVV10 usually opens at the 4f levels, and was 4 to 8 times too narrow in our tests on five oxides.", "r²SCAN+rVV10 can choose the wrong magnetic order, or give one to a crystal that really has none.", "The moment on Ce is the spin alone, without the orbital moment, which opposes the spin and is usually larger."], "caution": "Some of these results are doubtful; see the notes after them.", "structure": {"cell": {"a": 4.062, "b": 13.045, "c": 11.053}, "sites": [["Ca", "4c", 0, 0.2451, 0.25], ["Ce", "4a", 0, 0, 0], ["Cu", "4c", 0, 0.5263, 0.25], ["Se", "4c", 0, 0.9145, 0.25], ["Se", "8f", 0, 0.3527, 0.5824]], "relaxed_in": "r²SCAN+rVV10", "before_relaxation": {"source": "a calculated one from the Open Quantum Materials Database", "space_group": "Cmcm", "cell": {"a": 4.098, "b": 13.248, "c": 11.181}, "sites": [["Ca", "4c", 0, 0.2439, 0.25], ["Ce", "4a", 0, 0, 0], ["Cu", "4c", 0, 0.5259, 0.25], ["Se", "4c", 0, 0.9116, 0.25], ["Se", "8f", 0, 0.3523, 0.583]]}}, "values": {"formation_energy_eV_per_atom": -1.719, "energy_above_hull_meV_per_atom": 38, "cohesive_energy_eV_per_atom": 4.85, "band_gap_eV": 0.59, "gap_is_direct": false, "least_direct_gap_eV": 0.61, "density_g_per_cm3": 5.45, "volume_Å3_per_atom": 24.4, "magnetic_order": "antiferromagnetic", "kind_of_order_is_decided_in_this_method": false, "net_moment_μB_per_formula_unit": 0.0, "dimensions_of_bonding": 3, "is_polar": false, "nearest_neighbours_Å": {"Cu–Se": 2.43, "Ce–Se": 2.94, "Ca–Se": 3.0}, "neighbours": {"Ca": "6 Se (2 at 3.00 and 4 at 3.03 Å) [CaSe₆ trigonal prism]", "Ce": "6 Se (4 at 2.94 and 2 at 2.98 Å) and 4 Cu at 3.45 Å [CeSe₆ octahedron]", "Cu": "4 Se (2 at 2.43 and 2 at 2.50 Å) and 4 Ce at 3.45 Å [CuSe₄ tetrahedron, angles 99 to 112°]", "Se1": "2 Cu at 2.50 Å (109° apart), 2 Ce at 2.98 Å and 2 Ca at 3.00 Å", "Se2": "1 Cu at 2.43 Å, 2 Ce at 2.94 Å and 2 Ca at 3.03 Å"}, "shortest_distances_of_other_pairs_Å": {"Ca–Cu": 3.5}, "lowest_mixture_of_other_formulas": [{"formula": "CeCuSe2", "space_group": "P2_1/c", "share_of_atoms": 0.667, "formation_energy_eV_per_atom": -1.467, "structure_is_from": "the Materials Project"}, {"formula": "CaSe", "space_group": "Fm-3m", "share_of_atoms": 0.333, "formation_energy_eV_per_atom": -2.337, "structure_is_from": "the Materials Project"}], "energy_above_that_mixture_meV_per_atom": 38}, "notes_on_the_results": {"notes": ["Through its 6 Se, Ca shares faces with 2 Ca, edges with 2 Ce and 3 Cu, and corners with 8 Ce and 2 Cu. Through its 6 Se, Ce shares edges with 2 Ca, 2 Ce and 4 Cu, and corners with 8 Ca and 2 Ce (Ce–Se–Ce 136°). Through its 4 Se, Cu shares edges with 3 Ca and 4 Ce, and corners with 2 Ca and 2 Cu (Cu–Se–Cu 109°).", "The magnetic order is undecided, since the states that were compared may fill their orbitals differently."]}, "run_times": {"relaxation_and_ground_state": ["The learned potential PET-MAD, first guess at the structure, which DFT may not use (12 atoms): 10 s on 4 vCPUs (Intel Xeon).", "r²SCAN+rVV10 single point (12 atoms, 48 k-points, spin-polarised): 2.6 min on 4 vCPUs (Intel Xeon).", "r²SCAN+rVV10 single point, 14 runs (spin-polarised): from 20 s (12 atoms, 108 k-points, light settings) to 13 min (24 atoms, 96 k-points) on 16 vCPUs, summing to 37 min.", "r²SCAN+rVV10 relaxation (12 atoms, 162 k-points, spin-polarised, 7 steps): 5.6 min on 16 vCPUs (Intel Xeon).", "r²SCAN+rVV10 relaxation, 2 runs (24 atoms, 40 k-points, spin-polarised, 5 steps): 14 to 18 min each on 32 vCPUs (Intel Xeon).", "r²SCAN+rVV10 single point (12 atoms, 108 k-points, light settings): 35 s on 4 vCPUs (Intel Xeon).", "r²SCAN+rVV10 single point, 2 runs (24 atoms, spin-polarised, light settings): 93 s (72 k-points) and 2.4 min (90 k-points) on 16 vCPUs (Intel Xeon).", "r²SCAN+rVV10 relaxation, with its SCF unconverged, 2 runs (24 atoms, 40 k-points, spin-polarised): 1.8 to 3.4 min each on 16 vCPUs (AMD EPYC).", "r²SCAN+rVV10 single point with band energies, 2 runs (24 atoms, 96 k-points, spin-polarised): 33 min (bands at 21 k-points) and 35 min (bands at 96 k-points) on 16 vCPUs (Intel Xeon).", "Together these used 49 vCPU-hours."]}}